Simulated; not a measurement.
{"formula": "Ba3Bi2O", "space_group": "Cmcm", "property": "optical response and colour of a metal", "method": {"name": "r²SCAN+rVV10", "program": "dft", "known_error": "In our tests on 21 metals, its reflectance near 633 nm missed the measured one by 4 percentage points in the median, but by 19 to 28 in copper, TiN and AuAl₂, and in an earlier test by 38 in VN."}, "notes": ["The spectrum is that of independent particles, without local fields or spin–orbit coupling. The free electrons' damping isn't calculated, but taken as 0.1 eV. The transitions between bands are smeared by 0.1 eV, and their lifetimes, which would smooth peaks and dips, are left out.", "A reflectance is a flat surface's at normal incidence, and the colour is that of its mirror reflection in daylight. They and ε are means over polarisations. The film is free-standing and has that mean ε, and the sunlight is AM1.5G. The sphere is far smaller than the wavelength, and a value for a range is a mean over photon energy. The dip is the lowest clear local minimum from 390 to 750 nm, and its place is only rough.", "The lowest plasmon is taken as the first energy at which ε₁ rises through zero with an ε₂ under 2, or under 5 if that zero is sharp. The strongest peak of energy loss can lie far higher."], "values": {"unscreened_plasma_energy_of_free_electrons_eV": 3.64, "least_unscreened_plasma_energy_over_polarisations_eV": 0.2, "polarisation_of_plasmon_and_onset": "along a", "lowest_plasmon_eV": 2.13, "interband_onset_eV": null, "width_of_clear_window_above_plasmon_eV": 0.0, "reflectance_percent": {"450 nm": 29, "550 nm": 25, "633 nm": 30, "650 nm": 31}, "permittivity_at_633_nm": {"ε1": 4.9, "ε2": 2.4}, "dip_in_reflectance": {"wavelength_nm": 560, "reflectance_percent": 25}, "interband_ε2": {"0.5 eV": 9.9, "0.75 eV": 3.9, "1 eV": 2.9, "1.25 eV": 2.3, "1.5 eV": 2.2, "2 eV": 2.3, "3 eV": 6.2, "5 eV": 5.8}, "colour_CIELAB": {"L*": 58, "a*": 5, "b*": -3, "C*": 6}, "sunlight_absorbed_by_an_opaque_piece_percent": 58, "daylight_through_a_10_nm_film_percent": 61, "width_of_hyperbolic_range_eV": 1.58, "absorption_of_a_small_sphere_in_water_um2_per_um3": {"400 to 700 nm": 18, "700 to 1350 nm": 15}, "mean_interband_ε2_from_800_to_2500_nm": 3.7}, "structure": {"cell": {"a": 4.038, "b": 27.169, "c": 7.676}, "sites": [["Ba", "4c", 0, 0.2044, 0.25], ["Ba", "8f", 0, 0.408, 0.0047], ["Bi", "4c", 0, 0.0025, 0.25], ["Bi", "4c", 0, 0.819, 0.25], ["O", "4c", 0, 0.6461, 0.25]], "relaxed_in": "r²SCAN+rVV10", "starting_structure": "a calculated one from the Alexandria database"}, "ground_state": {"method": "r²SCAN+rVV10", "program": "dft", "energy_above_hull_meV_per_atom": 58, "magnetic_order": "none"}, "notes_on_the_results": {"notes": ["The free electrons' plasma energy is 3.64 eV (5.1 along a, 0.2 along b and 3.7 along c). The plasmon is given for light polarised along a, where the crystal conducts best. With the transitions between bands, the lowest plasmon lies at 2.13 eV, where that polarisation's ε₁ rises through zero and ε₂, with the free electrons' part, is 1.9. By axis, the lowest plasmons are: 2.13 eV along a, none under 8 eV along b and none under 8 eV (a zero at 1.50 eV is too damped) along c.", "Up to 8 eV, the mean ε₂ of the transitions between bands has local peaks of 10 at 0.5 eV, 6.7 at 2.7 eV and 8.3 at 3.7 eV. For light polarised along a, the ε₂ of the transitions between bands is already over 1 at 0.3 eV, the lowest energy that is looked at, so no onset is given. It is over 1 at the plasmon, so no clear window, in which it would stay under 1, opens there.", "At 633 nm, by axis, ε is −1.7 + 2.2i along a, 12 + 3.0i along b and 4.8 + 1.9i along c. Depending on the polarisation, it reflects 44% along a, 31% along b and 16% along c, a contrast of 29 points by the unrounded values.", "Between 0.5 and 5 eV, a small sphere of it in water absorbs with its most prominent peak at 1.80 eV, where its cross-section for each volume is 30 μm² per μm³ and ε is −3.2 + 2.4i for the polarisation that absorbs most. By 5 eV that cross-section has risen further, to 61. The sphere's plasmon needs ε₁ near −3.5 and a small ε₂.", "From 0.3 eV, the lowest energy that is looked at, to 1.88 eV the crystal is hyperbolic: ε₁ is negative for one polarisation and positive for another, and in both larger in size than ε₂. The loss matters least at 0.84 eV, where ε is −33 + 8.1i along a, 10 + 0.96i along b and −15 + 7.9i along c. Its upper end is set by the negative ε₁, and just beyond it ε is −2.3 + 2.3i along a.", "The remaining notes are on the crystal's structure and ground state.", "Another structure of this formula, one built by analogy with a form of Ba₃Sb₂O, in space group Pbam, lies 30 meV per atom below the crystal."]}, "run_times": {"this_property": ["r²SCAN+rVV10 single point with independent-particle optics (12 atoms, 144 k-points, 142 empty bands): 58 min on 16 vCPUs (AMD EPYC)."]}}